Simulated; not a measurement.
{"material": "Zn0.67Mg0.33O with Al on 8.33% of the cation sites and compensating vacancies on 4.17% of the cation sites, stress-free", "series": ["Zn0.67Mg0.33O with 2n Al on cation sites and n cation vacancies, in a cell of 48 formula units, stress-free: the number n changes", "Zn0.67Mg0.33O with 4 X on cation sites and 2 cation vacancies, in a cell of 48 formula units, stress-free: the element X changes"], "method": "Plane-wave PAW DFT in our DFT code, with static nuclei, in a neutral periodic cell of 48 formula units, Zn26Mg16Al4O48. Structures were searched with the learned potential PET-MAD, which also proposed the steps, and relaxed on r²SCAN+rVV10's forces at the k-point (¼, ¼, ¼). Values in r²SCAN, PBEsol and LDA are each relaxed again in that functional, on its own lattice, and HSE06's are single points on the r²SCAN+rVV10 structures. Energies, gaps and charges are taken on four k-points that include Γ, after a search for lower electronic states, which also tries spin in the main method, and in the others if the gap is narrow. A gap is between the last filled and the first empty level there, a defect's included. The smooth cutoff is centred at 570 eV, or 510 eV in HSE06. The cell's size and c/a are free, and it keeps its hexagonal or cubic shape. The cations are in one fixed quasi-random arrangement. Coordinations are Hoppe's effective ones, with their weighted bond lengths. PET-MAD tried each compensating vacancy or guest anion on each site in turn, separately in each stress-free phase. The layered structure is the wurtzite's own cell, relaxed with each column's mean buckling held at zero, so it needn't be a minimum. Rock salt and zinc blende have a quasi-random arrangement of their own. Two cells' levels are lined up by the mean electrostatic potential at their O atoms. There is no vibrational, surface or interface energy.", "known_errors": ["The checks against measurements give mean differences, for r²SCAN+rVV10 unless another method is named. Our marks were set beforehand. A value's is in brackets, and changes between compositions or stresses have to be within 50% of their size, with 80% going the right way.", "The lattice constant a, against AlScN and GaScN films: 0.8% off on 13 values (mark 1%); the changes are 31% off; 9 of 9 go the right way. This met our marks.", "The ratio c/a, against AlScN, AlBN, GaScN and ZnMgO films: 0.9% off on 20 values (mark 1.5%); the changes are 33% off; 12 of 12 go the right way. This met our marks.", "The HSE06 gap, against AlScN, AlBN, AlYN and ZnMgO films: 12% off on 13 values (mark 10%); the changes are 39% off; 7 of 8 go the right way. This missed our marks.", "The dopant's share past which rock salt is lower than wurtzite, against where it first appears in films: 33% off on 4 values (mark 25%). This missed our marks. It's 49% against 35 to 40% in AlScN, 37% against 58% in ZnMgO, and 19% against 30% in AlCrN.", "Other dopants weren't checked, nor the effects of vacancies or strain.", "VASP's r²SCAN+rVV10 differs by 1% on 7 energies (of 339 meV per formula unit on average).", "In undoped crystals, on 33 energies (of 350 meV per formula unit on average), the differences from the RPA are 3% for r²SCAN+rVV10, 5% for r²SCAN, 9% for PBEsol, 6% for LDA and 4% for HSE06.", "A doped cell's stress-free phases are searched twice, the second time harder. So a lower form may remain.", "Another quasi-random arrangement of the dopants changed 36 energies between phases by 5% on average, and 27 meV per formula unit at most."], "energy_over_the_wurtzite_phase_meV_per_formula_unit": {"layered hexagonal (held flat)": {"r²SCAN+rVV10": 3.9, "r²SCAN": 15.0, "PBEsol": 13.6, "LDA": 5.0, "HSE06": 25.7, "methods_agree_on_the_sign": "yes"}, "rock salt": {"r²SCAN+rVV10": -36.8, "r²SCAN": 8.4, "PBEsol": 6.5, "LDA": -21.0, "HSE06": 50.1, "methods_agree_on_the_sign": "no"}, "zinc blende": {"r²SCAN+rVV10": 36.6, "r²SCAN": 35.3, "PBEsol": 30.9, "LDA": 31.8, "HSE06": 37.1, "methods_agree_on_the_sign": "yes"}}, "lowest_of_these": {"r²SCAN+rVV10": "rock salt", "r²SCAN": "wurtzite", "PBEsol": "wurtzite", "LDA": "rock salt", "HSE06": "wurtzite"}, "changes": {"from": "ZnO with Mg on 33.3% of the cation sites, stress-free", "the layered hexagonal (held flat) phase's energy over the wurtzite phase's, in meV per formula unit": {"r²SCAN+rVV10": -38.3, "r²SCAN": -38.7, "PBEsol": -41.7, "LDA": -44.9, "HSE06": -41.7, "methods_agree_on_the_sign": "yes"}, "the rock salt phase's energy over the wurtzite phase's, in meV per formula unit": {"r²SCAN+rVV10": -52.3, "r²SCAN": -56.6, "PBEsol": -66.4, "LDA": -71.8, "HSE06": -66.5, "methods_agree_on_the_sign": "yes"}, "the zinc blende phase's energy over the wurtzite phase's, in meV per formula unit": {"r²SCAN+rVV10": 8.2, "r²SCAN": 6.5, "PBEsol": 6.3, "LDA": 8.0, "HSE06": 3.5, "methods_agree_on_the_sign": "yes"}, "the wurtzite phase's gap, in eV": {"r²SCAN+rVV10": -0.34, "r²SCAN": -0.38, "PBEsol": -0.37, "LDA": -0.34, "HSE06": -0.46, "methods_agree_on_the_sign": "yes"}, "the wurtzite phase's last filled and first empty levels, in eV": {"HSE06": [0.62, 0.16]}}, "phases": {"wurtzite": {"search": "PET-MAD relaxed 171 starts, of which 168 kept this phase, and r²SCAN+rVV10 refined 16.", "r²SCAN+rVV10": {"a_A": 3.23, "c_A": 5.079, "c_over_a": 1.572, "mean_u": 0.3944, "least_and_most_buckling_of_a_column_A": [-0.11, 0.69], "volume_per_cation_site_A3": 22.94, "by_element": {"Zn": {"coordination": 3.9, "bond_A": 1.966, "bader_charge_e": 1.28}, "Mg": {"coordination": 3.9, "bond_A": 1.961, "bader_charge_e": 1.74}, "Al": {"coordination": 4.0, "bond_A": 1.788, "bader_charge_e": 2.57}, "O": {"coordination": 3.7, "bond_A": 1.94, "bader_charge_e": -1.49}}}, "r²SCAN": {"a_A": 3.236, "c_A": 5.103}, "PBEsol": {"a_A": 3.236, "c_A": 5.106}, "LDA": {"a_A": 3.198, "c_A": 5.04}, "gap_eV": {"r²SCAN+rVV10": 1.69, "r²SCAN": 1.69, "PBEsol": 1.11, "LDA": 1.25, "HSE06": 2.88}, "lowest_sites_found": [{"what": "cation vacancy", "bonded_sites": ["O", "O", "O", "O"], "nearest_dopant_A": 3.2, "nearest_vacancy_A": 3.2}, {"what": "cation vacancy", "bonded_sites": ["O", "O", "O", "O"], "nearest_dopant_A": 3.2, "nearest_vacancy_A": 3.2}]}, "layered hexagonal (held flat)": {"r²SCAN+rVV10": {"a_A": 3.41, "c_A": 4.312, "c_over_a": 1.264, "mean_u": 0.5, "least_and_most_buckling_of_a_column_A": [0.0, 0.0], "volume_per_cation_site_A3": 21.71, "by_element": {"Zn": {"coordination": 4.6, "bond_A": 2.031, "bader_charge_e": 1.3}, "Mg": {"coordination": 4.6, "bond_A": 2.015, "bader_charge_e": 1.74}, "Al": {"coordination": 4.4, "bond_A": 1.843, "bader_charge_e": 2.58}, "O": {"coordination": 4.4, "bond_A": 2.002, "bader_charge_e": -1.5}}}, "r²SCAN": {"a_A": 3.418, "c_A": 4.324}, "PBEsol": {"a_A": 3.418, "c_A": 4.333}, "LDA": {"a_A": 3.379, "c_A": 4.275}, "gap_eV": {"r²SCAN+rVV10": 2.12, "r²SCAN": 2.15, "PBEsol": 1.56, "LDA": 1.68, "HSE06": 3.38}, "last_filled_and_first_empty_levels'_shifts_from_the_wurtzite_phase_eV": {"HSE06": [-0.4, 0.1]}}, "rock salt": {"search": "PET-MAD relaxed 171 starts, of which 171 kept this phase, and r²SCAN+rVV10 refined 18.", "r²SCAN+rVV10": {"a_A": 4.208, "volume_per_cation_site_A3": 18.63, "by_element": {"Zn": {"coordination": 5.8, "bond_A": 2.113, "bader_charge_e": 1.33}, "Mg": {"coordination": 5.9, "bond_A": 2.092, "bader_charge_e": 1.75}, "Al": {"coordination": 5.8, "bond_A": 1.941, "bader_charge_e": 2.58}, "O": {"coordination": 5.5, "bond_A": 2.085, "bader_charge_e": -1.52}}}, "r²SCAN": {"a_A": 4.219}, "PBEsol": {"a_A": 4.222}, "LDA": {"a_A": 4.171}, "gap_eV": {"r²SCAN+rVV10": 2.56, "r²SCAN": 2.56, "PBEsol": 1.83, "LDA": 2.06, "HSE06": 3.76}, "last_filled_and_first_empty_levels'_shifts_from_the_wurtzite_phase_eV": {"HSE06": [-0.2, 0.68]}, "lowest_sites_found": [{"what": "cation vacancy", "bonded_sites": ["O", "O", "O", "O", "O", "O"], "nearest_dopant_A": 3.0, "nearest_vacancy_A": 7.3}, {"what": "cation vacancy", "bonded_sites": ["O", "O", "O", "O", "O", "O"], "nearest_dopant_A": 4.2, "nearest_vacancy_A": 7.3}]}, "zinc blende": {"search": "PET-MAD relaxed 171 starts, of which 171 kept this phase, and r²SCAN+rVV10 refined 12.", "r²SCAN+rVV10": {"a_A": 4.521, "volume_per_cation_site_A3": 23.11, "by_element": {"Zn": {"coordination": 3.9, "bond_A": 1.965, "bader_charge_e": 1.27}, "Mg": {"coordination": 3.9, "bond_A": 1.959, "bader_charge_e": 1.73}, "Al": {"coordination": 3.9, "bond_A": 1.782, "bader_charge_e": 2.56}, "O": {"coordination": 3.7, "bond_A": 1.938, "bader_charge_e": -1.48}}}, "r²SCAN": {"a_A": 4.534}, "PBEsol": {"a_A": 4.535}, "LDA": {"a_A": 4.48}, "gap_eV": {"r²SCAN+rVV10": 1.76, "r²SCAN": 1.79, "PBEsol": 1.21, "LDA": 1.33, "HSE06": 2.95}, "last_filled_and_first_empty_levels'_shifts_from_the_wurtzite_phase_eV": {"HSE06": [-0.15, -0.08]}, "lowest_sites_found": [{"what": "cation vacancy", "bonded_sites": ["O", "O", "O", "O"], "nearest_dopant_A": 3.2, "nearest_vacancy_A": 5.5}, {"what": "cation vacancy", "bonded_sites": ["O", "O", "O", "O"], "nearest_dopant_A": 3.2, "nearest_vacancy_A": 5.5}]}}, "r²SCAN+rVV10_structure_of_the_wurtzite_phase": {"cell_A": [[9.689, 0.0, 0.0], [0.0, 11.188, 0.0], [0.0, 0.0, 10.157]], "fractional_positions": {"Zn": "0.9982 0.0018 0.9989; 0.1689 0.2492 0.0014; 0.0008 0.1664 0.2509; 0.0028 0.9945 0.5035; 0.1642 0.2566 0.4990; 0.9950 0.1757 0.7520; 0.1650 0.9167 0.2546; 0.9997 0.6578 0.7502; 0.1654 0.9152 0.7537; 0.3320 0.1712 0.2579; 0.4993 0.4184 0.2686; 0.5014 0.2522 0.5035; 0.3373 0.4993 0.0035; 0.4997 0.7496 0.9993; 0.5002 0.9170 0.2553; 0.5030 0.7426 0.5019; 0.5017 0.9148 0.7510; 0.8302 0.2561 0.0121; 0.6634 0.1657 0.2502; 0.6649 0.9931 0.5050; 0.8324 0.2361 0.4848; 0.6742 0.1752 0.7524; 0.8333 0.9137 0.2557; 0.8320 0.7416 0.5009; 0.6720 0.6588 0.7436; 0.8365 0.9176 0.7503", "Mg": "0.1609 0.4212 0.2625; 0.9956 0.4976 0.9991; 0.1639 0.7499 0.0000; 0.1616 0.7460 0.5021; 0.3338 0.0024 0.0021; 0.5016 0.2553 0.9986; 0.3327 0.9978 0.5036; 0.3337 0.1679 0.7490; 0.5144 0.4217 0.7364; 0.3321 0.6668 0.2539; 0.3310 0.4985 0.5030; 0.3316 0.6654 0.7529; 0.6689 0.0009 0.9981; 0.8293 0.4268 0.2800; 0.8348 0.7467 0.9953; 0.6645 0.6684 0.2519", "Al": "0.1629 0.4173 0.7497; 0.9981 0.6686 0.2531; 0.8415 0.4256 0.6421; 0.6669 0.4984 0.0066", "O": "0.9986 0.9988 0.1934; 0.1646 0.2560 0.1931; 0.0065 0.1595 0.4453; 0.1723 0.4158 0.4478; 0.0023 0.0071 0.6990; 0.1678 0.2640 0.7035; 0.9960 0.1716 0.9467; 0.1672 0.4185 0.9291; 0.9971 0.5158 0.1992; 0.1534 0.7419 0.1954; 0.9990 0.6832 0.4224; 0.1696 0.9128 0.4467; 0.0010 0.4842 0.7119; 0.1646 0.7469 0.6957; 0.0013 0.6637 0.9446; 0.1674 0.9169 0.9481; 0.3314 0.0015 0.1958; 0.4984 0.2532 0.1918; 0.3316 0.1638 0.4520; 0.4950 0.4152 0.4557; 0.3327 0.9998 0.6973; 0.5013 0.2518 0.7020; 0.3359 0.1691 0.9424; 0.5150 0.4265 0.9423; 0.3299 0.5001 0.1947; 0.4967 0.7504 0.1926; 0.3298 0.6658 0.4472; 0.4967 0.9139 0.4484; 0.3198 0.4933 0.7034; 0.5022 0.7440 0.7011; 0.3307 0.6664 0.9451; 0.5007 0.9168 0.9458; 0.6684 0.9972 0.1916; 0.8330 0.2579 0.2100; 0.6606 0.1584 0.4440; 0.8398 0.4079 0.4698; 0.6689 0.0040 0.7004; 0.8361 0.2657 0.6880; 0.6685 0.1688 0.9476; 0.8200 0.4239 0.9731; 0.6624 0.5020 0.1849; 0.8454 0.7415 0.1908; 0.6671 0.6767 0.4371; 0.8342 0.9162 0.4479; 0.6939 0.4933 0.7093; 0.8377 0.7491 0.6981; 0.6675 0.6522 0.9537; 0.8329 0.9134 0.9450"}}, "run_times": ["one phase's search with PET-MAD, and its r²SCAN+rVV10 relaxations in our DFT code, 6 runs (94 atoms): 380 to 1,947 s each on 8 vCPUs (AMD EPYC 9755, Intel Xeon).", "one route's r²SCAN+rVV10 relaxations and elastic bands in our DFT code, with starts and steps from PET-MAD (94 atoms): 682 s on 8 vCPUs (AMD EPYC 9755).", "r²SCAN+rVV10 single points in our DFT code, with a search for lower electronic states and Bader charges (94 atoms): 806 s on 8 vCPUs (AMD EPYC 9755).", "the phases, bands and saddle relaxed again in r²SCAN, in our DFT code, with steps from PET-MAD (94 atoms): 574 s on 8 vCPUs (AMD EPYC 9755).", "r²SCAN single points in our DFT code, with a search for lower electronic states (94 atoms): 143 s on 8 vCPUs (AMD EPYC 9755).", "the phases, bands and saddle relaxed again in PBEsol, in our DFT code, with steps from PET-MAD (94 atoms): 372 s on 8 vCPUs (AMD EPYC 9755).", "PBEsol single points in our DFT code, with a search for lower electronic states (94 atoms): 146 s on 8 vCPUs (AMD EPYC 9755).", "the phases, bands and saddle relaxed again in LDA, in our DFT code, with steps from PET-MAD (94 atoms): 434 s on 8 vCPUs (AMD EPYC 9755).", "LDA single points in our DFT code, with a search for lower electronic states (94 atoms): 115 s on 8 vCPUs (AMD EPYC 9755).", "HSE06 single points in our DFT code, with a search for lower electronic states, 2 runs (94 atoms): 12 to 40 s each on one H100."]}